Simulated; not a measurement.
{"formula": "CsCdAuS2", "space_group": "Cmme", "property": "the gap and the moments in HISS, a hybrid with two range separations", "method": {"name": "a middle-range hybrid, starting from the crystal as relaxed in r²SCAN+rVV10", "program": "dft", "run_in": "HISS", "in_general": "HISS has exact exchange only at middle range (Lucero et al., 2012). Spin–orbit coupling and zero-point motion are left out. Allowing for those, in our tests it usually beat HSE06 in main-group semiconductors above 1.5 eV (tetrahedral ones mostly within 0.3), copper and silver halides, and wide-gap ionic crystals, though there it stays too narrow. Narrower gaps were too wide, and transition-metal oxides' by up to 3 eV. The DFT code gives the levels and the moments, and our own scripts find the band edges among them.", "caveats": ["The authors of HISS fitted its three parameters partly to the band gaps of a small set of solids, and this crystal may have been among them."]}, "notes": ["The DFT code calculated the crystal as relaxed in r²SCAN+rVV10, with no atom moved, in HISS, which has exact exchange only at middle range, on PBE: at most 36%, where two electrons are 0.8 Å apart, and none where they meet or are far apart."], "structure": {"cell": {"a": 6.532, "b": 13.949, "c": 6.056}, "sites": [["Cs", "4g", 0, 0.25, 0.2713], ["Cd", "4a", 0.25, 0, 0], ["Au", "4d", 0, 0, 0.5], ["S", "8m", 0, 0.1103, 0.7869]], "relaxed_in": "r²SCAN+rVV10", "starting_structure": "a measured one from the Crystallography Open Database"}, "values": {"band_gap_by_HISS_in_eV": 3.35, "excess_of_the_least_direct_gap_over_the_band_gap_by_HISS_in_eV": 0.24}, "notes_on_the_results": {"notes": ["Band gap (HISS): 3.35 eV, indirect, from the zone-boundary point k = (0, 0, 0.5) to the zone-boundary point k = (0, 1, 0). The least direct gap is 3.60 eV, at the zone-boundary point k = (0, 1, 0). r²SCAN+rVV10's own gap is 2.53 eV, from the zone-boundary point k = (0, 0, 0.5) to a point near k = (0, 0, 0.11), and its least direct gap is 2.74 eV. Here k is in the reciprocal axes of the conventional cell."]}, "run_times": {"this_calculation": ["HISS single point with band energies (10 atoms, 36 k-points, bands at 5 k-points): 86 s on 16 vCPUs (AMD EPYC)."]}}